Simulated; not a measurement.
{"formula": "Fr2PuTe3", "space_group": "C2/m", "property": "relaxed structure and formation energy", "method": {"name": "r²SCAN+rVV10", "program": "dft", "known_error": "On compounds of Pa to Cm in our tests, with or without rVV10, it missed over 50 measured formation enthalpies by 0.07 to 0.08 eV per atom and 147 volumes by 2.2% on average."}, "notes": ["DFT took every step of the relaxation. No distortion of lower symmetry was looked for, except any that an order of spins or orbitals brings, so the crystal may be unstable against one.", "The values with spin–orbit coupling rest on a further run, with no atom moved and the spins started along c. All the others leave it out. With Pa to Cm we haven't tested the coupling's effect on the formation energy against measurement, and it can differ much between functionals and between programs.", "The hull is built from a list of measured and predicted phases of these elements, in the same method. Most of those were relaxed by a learned potential and then loosely by DFT, which in a few left the potential's cell as it was.", "The density takes Pu's mass number as 244.", "A label such as Fr1 counts that element's sites, in the structure's order.", "Our list of phases has no other structure of this formula, so none was compared.", "Nearly all the compounds of Fr from which the hull is built are copies of like elements' compounds, so a missing competing phase is likelier than usual.", "A partly filled 5f shell has several states in r²SCAN, and a calculation can end in one that is up to 0.1 eV per atom above the lowest, with another gap and another ranking of the magnetic orders.", "The moments on plutonium are the spins alone, without the orbital moment, which opposes the spin and is usually as large or larger. The real moments on plutonium, and their order, may be quite different, or they may vanish. With five 5f electrons plutonium's real moment is about 1 μB at most, and with six it is zero, so a larger spin here doesn't mean a larger real moment.", "Francium and plutonium have no stable isotopes, so this crystal is radioactive.", "Its gap is called direct or indirect in the zone of the magnetic cell, which is twice as large as the crystal's primitive cell and folds its bands.", "Its band edges weren't searched for again with spin–orbit coupling, so its gap with that may be too wide. Its two gaps alone don't show whether spin–orbit coupling has inverted the bands.", "r²SCAN+rVV10 can choose the wrong magnetic order, or give one to a crystal that really has none."], "caution": "Some of these results are doubtful; see the notes after them.", "values": {"formation_energy_eV_per_atom": -1.197, "energy_above_hull_meV_per_atom": 101, "band_gap_eV": 0.21, "gap_is_direct": false, "least_direct_gap_eV": 0.23, "density_g_per_cm3": 6.55, "volume_Å3_per_atom": 45.37, "magnetic_order": "antiferromagnetic", "kind_of_order_is_decided_in_this_method": true, "net_moment_μB_per_formula_unit": 0.0, "formation_energy_with_spin_orbit_eV_per_atom": -1.205, "band_gap_with_spin_orbit_eV": 0.13, "dimensions_of_bonding": 3, "is_polar": false, "nearest_neighbours_Å": {"Pu–Te": 3.1, "Fr–Te": 3.66}, "neighbours": {"Fr1": "6 Te (2 at 3.66 and 4 at 4.09 Å)", "Fr2": "6 Te (2 at 3.68 and 4 at 3.76 Å) [FrTe₆ octahedron, angles 79 to 101°]", "Fr3": "6 Te (2 at 3.72, 2 at 3.96 and 2 at 4.17 Å) and 1 Fr at 4.17 Å", "Pu": "6 Te (4 at 3.10 and 2 at 3.12 Å) [PuTe₆ octahedron, angles 74 to 102°]", "Te1": "2 Pu at 3.10 Å (106° apart) and 4 Fr (1 at 3.66, 1 at 3.68 and 2 at 3.96 Å)", "Te2": "2 Pu at 3.10 and 3.12 Å (101° apart) and 4 Fr at 3.72 to 4.17 Å"}, "lowest_mixture_of_other_formulas": [{"formula": "FrPuTe2", "space_group": "P6_3/mmc", "share_of_atoms": 0.667, "formation_energy_eV_per_atom": -1.431, "structure_is_by_analogy": true}, {"formula": "Fr2Te2", "space_group": "Pbam", "share_of_atoms": 0.333, "formation_energy_eV_per_atom": -1.03, "structure_is_by_analogy": true}], "energy_above_that_mixture_meV_per_atom": 101}, "structure": {"cell": {"a": 8.376, "b": 14.602, "c": 9.357, "beta": 107.95}, "sites": [["Fr", "2a", 0, 0, 0], ["Fr", "2d", 0, 0.5, 0.5], ["Fr", "4g", 0, 0.3571, 0], ["Pu", "4h", 0, 0.1692, 0.5], ["Te", "4i", 0.1708, 0, 0.6845], ["Te", "8j", 0.235, 0.1974, 0.3019]], "relaxed_in": "r²SCAN+rVV10", "before_relaxation": {"source": "a guess, made by putting other elements into a structure that a learned potential had relaxed, and scaling its cell", "space_group": "C2/m", "cell": {"a": 8.725, "b": 15.095, "c": 9.635, "beta": 107.98}, "sites": [["Fr", "2a", 0, 0, 0], ["Fr", "2d", 0, 0.5, 0.5], ["Fr", "4g", 0, 0.3493, 0], ["Pu", "4h", 0, 0.1683, 0.5], ["Te", "4i", 0.1818, 0, 0.6948], ["Te", "8j", 0.2371, 0.1935, 0.2988]]}}, "notes_on_the_results": {"notes": ["Through its 6 Te, Pu shares edges with 3 Pu. That count leaves out Fr.", "The formation energy is relative to bcc Fr (a calculated form, as the solid has never been made), distorted δ-Pu (not its usual form, antiferromagnetic in r²SCAN+rVV10, unlike the real metal) and trigonal Te.", "In r²SCAN+rVV10, a gap as narrow as this crystal's is often half the real one, or less."]}, "run_times": {"relaxation_and_ground_state": ["r²SCAN+rVV10 single point, 13 runs (spin-polarised): from 40 s (12 atoms, 3×3×3 k-mesh, light settings) to 20 min (12 atoms, 128 k-points) on 16 vCPUs, summing to 55 min.", "r²SCAN+rVV10 single point (12 atoms, 24 k-points, spin-polarised, light settings): 3.9 min on 4 vCPUs (Intel Xeon).", "r²SCAN+rVV10 single point (24 atoms, 45 k-points, spin-polarised): 16 min on 32 vCPUs (Intel Xeon).", "r²SCAN+rVV10 relaxation, 4 runs (spin-polarised): from 6.7 min (24 atoms, 45 k-points, 2 steps) to 21 min (24 atoms, 24 k-points, 3 steps) on 16 vCPUs, summing to 54 min.", "r²SCAN+rVV10 relaxation, 2 runs (24 atoms, spin-polarised): 19 min (24 k-points, 3 steps) and 25 min (45 k-points, 2 steps) on 32 vCPUs (Intel Xeon).", "r²SCAN+rVV10 single point with band energies, 2 runs (24 atoms, spin-polarised): 6.3 min (45 k-points, bands at 81 k-points) and 9.1 min (12 k-points, bands at 11 k-points) on 16 vCPUs.", "r²SCAN+rVV10 single point with band energies (24 atoms, 45 k-points, bands at 31 k-points, spin-polarised): 5.5 min on 32 vCPUs (Intel Xeon).", "r²SCAN+rVV10+SOC single point with band energies (24 atoms, 12 k-points, bands at 11 k-points): 31 min on 16 vCPUs (Intel Xeon).", "Together these used 77 vCPU-hours."]}}